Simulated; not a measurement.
{"formula": "C16H16CdN6O8", "space_group": "P-1", "property": "electric field gradients and quadrupole couplings", "method": {"name": "r²SCAN+rVV10", "program": "dft", "known_error": "In our tests on 74 crystals, 83 quadrupole couplings of various elements lay typically 10% from the measured ones, and within 25% four times in five, though small ones can be far off."}, "notes": ["The gradients are for atoms at rest. Vzz is the tensor's principal value of largest size. A coupling is the size of eQVzz/h, for the isotope's tabulated quadrupole moment Q (Stone, IAEA, INDC(NDS)-0833, 2021). A site's number counts its element's sites in the structure's order.", "Our tests had no ²H, and no ¹⁴N in a molecule. Where water or a CH₃, NH₃ or NH₄ group turns, a measured coupling is an average, and can be far smaller.", "The remaining notes are on the crystal's structure and ground state.", "The gap in r²SCAN+rVV10 is typically 20 to 30% too narrow, by our tests."], "caution": "Some of these results are doubtful; see the notes after them.", "structure": {"cell": {"a": 7.107, "b": 7.577, "c": 8.949, "alpha": 80.71, "beta": 80.33, "gamma": 64.88}, "sites": [["Cd", "1a", 0, 0, 0], ["C", "2i", 0.0873, 0.6775, 0.7682], ["C", "2i", 0.1607, 0.4947, 0.7148], ["C", "2i", 0.2473, 0.5431, 0.9877], ["C", "2i", 0.281, 0.3303, 0.8052], ["C", "2i", 0.3243, 0.3564, 0.9441], ["C", "2i", 0.3537, 0.1215, 0.7753], ["C", "2i", 0.4598, 0.8347, 0.4795], ["C", "2i", 0.4625, 0.1524, 0.3756], ["O", "2i", 0.0204, 0.1733, 0.6005], ["O", "2i", 0.1983, 0.8523, 0.2036], ["O", "2i", 0.2729, 0.5787, 0.349], ["O", "2i", 0.3076, 0.0112, 0.8806], ["N", "2i", 0.1282, 0.7018, 0.9023], ["N", "2i", 0.1487, 0.7508, 0.3195], ["N", "2i", 0.4712, 0.0529, 0.648], ["H", "2i", 0.0069, 0.1903, 0.2983], ["H", "2i", 0.1215, 0.4843, 0.6057], ["H", "2i", 0.2818, 0.5677, 0.0938], ["H", "2i", 0.2889, 0.8986, 0.4939], ["H", "2i", 0.2918, 0.2234, 0.3859], ["H", "2i", 0.4195, 0.2319, 0.0163], ["H", "2i", 0.4742, 0.7762, 0.7218], ["H", "2i", 0.483, 0.3173, 0.5425]], "relaxed_in": "r²SCAN+rVV10", "starting_structure": "a measured one from the Crystallography Open Database"}, "values": {"sites": {"Cd": {"Vzz_1e21_V_per_m2": -11.2, "asymmetry": 0.3}, "C1": {"Vzz_1e21_V_per_m2": 3.08, "asymmetry": 0.82}, "C2": {"Vzz_1e21_V_per_m2": 3.08, "asymmetry": 0.2}, "C3": {"Vzz_1e21_V_per_m2": 3.14, "asymmetry": 0.89}, "C4": {"Vzz_1e21_V_per_m2": 3.09, "asymmetry": 0.5}, "C5": {"Vzz_1e21_V_per_m2": 3.35, "asymmetry": 0.18}, "C6": {"Vzz_1e21_V_per_m2": 3.05, "asymmetry": 0.41}, "C7": {"Vzz_1e21_V_per_m2": 3.3, "asymmetry": 0.46}, "C8": {"Vzz_1e21_V_per_m2": 3.23, "asymmetry": 0.48}, "O1": {"Vzz_1e21_V_per_m2": 20.9, "asymmetry": 0.98, "isotope": "17O", "quadrupole_coupling_size_MHz": 13.0, "highest_NQR_line_MHz": 3.44}, "O2": {"Vzz_1e21_V_per_m2": 22.5, "asymmetry": 0.77, "isotope": "17O", "quadrupole_coupling_size_MHz": 13.9, "highest_NQR_line_MHz": 3.83}, "O3": {"Vzz_1e21_V_per_m2": 20.9, "asymmetry": 1.0, "isotope": "17O", "quadrupole_coupling_size_MHz": 12.9, "highest_NQR_line_MHz": 3.42}, "O4": {"Vzz_1e21_V_per_m2": -14.3, "asymmetry": 0.6, "isotope": "17O", "quadrupole_coupling_size_MHz": 8.84, "highest_NQR_line_MHz": 2.5}, "N1": {"Vzz_1e21_V_per_m2": -6.9, "asymmetry": 0.24, "Vzz_axis": "at 59° to its shortest bond (to C)", "isotope": "14N", "quadrupole_coupling_size_MHz": 3.41, "highest_NQR_line_MHz": 2.76}, "N2": {"Vzz_1e21_V_per_m2": 0.57, "asymmetry": 0.13, "Vzz_axis": "towards a neighbouring O", "isotope": "14N", "quadrupole_coupling_size_MHz": 0.283, "highest_NQR_line_MHz": 0.222}, "N3": {"Vzz_1e21_V_per_m2": -7.55, "asymmetry": 0.05, "Vzz_axis": "at 90° to its shortest bond (to C)", "isotope": "14N", "quadrupole_coupling_size_MHz": 3.73, "highest_NQR_line_MHz": 2.84}, "H1": {"Vzz_1e21_V_per_m2": 2.76, "asymmetry": 0.06, "isotope": "2H", "quadrupole_coupling_size_MHz": 0.191, "highest_NQR_line_MHz": 0.146}, "H2": {"Vzz_1e21_V_per_m2": 2.81, "asymmetry": 0.07, "isotope": "2H", "quadrupole_coupling_size_MHz": 0.194, "highest_NQR_line_MHz": 0.149}, "H3": {"Vzz_1e21_V_per_m2": 2.71, "asymmetry": 0.08, "isotope": "2H", "quadrupole_coupling_size_MHz": 0.187, "highest_NQR_line_MHz": 0.144}, "H4": {"Vzz_1e21_V_per_m2": 2.6, "asymmetry": 0.06, "isotope": "2H", "quadrupole_coupling_size_MHz": 0.18, "highest_NQR_line_MHz": 0.137}, "H5": {"Vzz_1e21_V_per_m2": 2.67, "asymmetry": 0.06, "isotope": "2H", "quadrupole_coupling_size_MHz": 0.185, "highest_NQR_line_MHz": 0.141}, "H6": {"Vzz_1e21_V_per_m2": 2.74, "asymmetry": 0.07, "isotope": "2H", "quadrupole_coupling_size_MHz": 0.19, "highest_NQR_line_MHz": 0.145}, "H7": {"Vzz_1e21_V_per_m2": 2.76, "asymmetry": 0.03, "isotope": "2H", "quadrupole_coupling_size_MHz": 0.19, "highest_NQR_line_MHz": 0.144}, "H8": {"Vzz_1e21_V_per_m2": 2.73, "asymmetry": 0.08, "isotope": "2H", "quadrupole_coupling_size_MHz": 0.189, "highest_NQR_line_MHz": 0.145}}}, "ground_state": {"method": "r²SCAN+rVV10", "program": "dft", "energy_above_hull_meV_per_atom": 371, "magnetic_order": "none"}, "notes_on_the_results": {"notes": ["By Löwdin's projections, N1's p orbital along the axis of Vzz holds 1.58 electrons, and the two across it 1.19 each on average; N2's p orbital along the axis of Vzz holds 0.99 electrons, and the two across it 1.07 each on average; N3's p orbital along the axis of Vzz holds 1.53 electrons, and the two across it 1.18 each on average. These counts move charge from anions to cations, so they compare only between sites with like neighbours, and to about 0.03 electron. In our tests such counts followed large changes of a gradient, but not always those of about 10%.", "Where the asymmetry is near 1, Vzz's sign and axis say little."]}, "run_times": {"this_property": ["r²SCAN+rVV10 single point with electric field gradients (47 atoms, 100 k-points): 20 s on 16 vCPUs (AMD EPYC).", "r²SCAN+rVV10 single point (47 atoms, 100 k-points): 31 s on 16 vCPUs (AMD EPYC).", "Together these used 14 vCPU-minutes."]}}